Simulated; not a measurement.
{"step": "Ru(OH)* → Ru* + OH*", "face": "Ru(10-11)", "about": "Part of a network of reactions for the thermal atomic layer deposition of Ru on itself. The slab was cut from the crystal at rev-vdW-DF2's lattice (a = 2.711, c = 4.276 Å), and is 6.5 Å thick, with its lowest 50% of atoms held. In rev-vdW-DF2 its surface energy is 10% above that of the lowest face that was tried, (0001). In rev-vdW-DF2's tests of this slab with Cl, CO and an adatom, a finer k-mesh than the energies' moved an energy of adsorption by up to 0.02 eV (1.0%), a wider cell (where the site was the same) by 0.008 eV (0.4%), and more held layers by 0.09 eV (4.8%), where the percentages are of those energies' mean size.", "method": "Plane-wave PAW DFT in our DFT code. rev-vdW-DF2 made the structures and vibrations, from starts that learned potentials proposed, and r²SCAN+rVV10, optB88-vdW and RPBE are single points on those structures. optB88-vdW is close kin to rev-vdW-DF2, so their agreement shows little, and RPBE has no dispersion, so it binds large fragments too weakly. A star marks what is adsorbed. Each fragment is alone in its cell on a clean face, where a film that grows is crowded and rough. Energies are electronic, with no zero-point energy unless they say so. The slab is Ru56, with its lowest 28 atoms held, in a cell of 0.93 nm² by 22.5 Å, with a dipole correction. Its k-mesh is 2×2 shifted for structures and 3×3 for energies, which are extrapolated from a Gaussian smearing of 0.2 eV. Each energy had a search for lower electronic states. rev-vdW-DF2's also tested for a magnet, and the other methods have spin only where it found one. Wavenumbers are with the slab held still, so by the reduced mass the stretch of a bond to one of its atoms is too low, by up to about half where that atom is much the lighter. Reactants and products are each at their lowest found, and apart, from runs that aren't among those timed here. Atoms count as bonded within 1.22 times the sum of their covalent radii plus 0.1 Å, and hollows of different stacking aren't told apart.", "search": "The learned potential PET-MAD began 18 scans and 40 guesses with the bonds half made, and refined the lowest, which it also tried at 24 other places. Another learned potential climbed from 32 copies of the lowest tops. DFT tried 4 of the lowest paths, and a lower one may exist. Moves between sites and conformers are taken to be faster than the step. One calculator jumped between all these structures, which is the likely cause of any warning on its trajectory's energy.", "known_errors": ["Against 15 barriers of small molecules on Ru, Rh, Ir and NiAl, derived from measurements (three are those of functionals that match molecular beams, one of them RPBE), the mean absolute error was 0.41 eV (46% of the mean size) in rev-vdW-DF2, 0.50 (55%) in r²SCAN+rVV10, 0.35 (39%) in optB88-vdW and 0.16 (18%) in RPBE. On average rev-vdW-DF2 put the 7 from the gas 0.56 eV (77%) too low, the 5 splittings on the surface 0.29 eV (31%) too low and the 3 recombinations 0.28 eV (22%) too high. In rev-vdW-DF2, 29 differences between them of over 0.2 eV (0.87 on average) were 58% off, and 86% had the right sign. So rev-vdW-DF2 missed our pass mark (0.2 eV and 25%, with differences under 50% off and 85% right in sign). RPBE met it. Trends between faces are barely tested. No measured case had a halogen, a precursor or a large ligand, or was on Mo or a silicide.", "In all 26 whole reactions that were checked against tabulated enthalpies (of metal halides, carbonyls and RuO₄), all four methods put the way from the gaseous precursor to the film too far uphill, by a mean 1.6 to 1.9 eV a molecule (47% to 57% of the mean size). Their spread doesn't show this error, and how it's shared among the steps is unknown.", "A random 162 steps were searched again on PET-MAD alone, about three times as hard and from another seed. In rev-vdW-DF2 its top was over 0.1 eV lower (about 14% of a typical barrier) in 24, and that much higher in 11. Only 10 of the lower ones were converged saddles that lead to the products, and those were at most 0.5 eV lower.", "As a test of the program alone, VASP made r²SCAN+rVV10 single points on the same structures for 1099 steps of smaller fragments without spin. Its barriers differed from our DFT code's by a mean 0.004 eV (0.6% of their mean size), and by at most 0.03."], "outcome": "The top is a saddle that was converged on DFT's forces, with a negative curvature along its mode. DFT relaxations from its two sides gave the structures before and after it. Those could stop at 0.05 eV/Å, so either may be a shelf and no true minimum.", "top_above_the_reactants_eV": {"rev-vdW-DF2": 0.77, "r²SCAN+rVV10": 0.74, "optB88-vdW": 0.76, "RPBE": 1.0, "range": "0.26 eV, 32% of their mean size (0.03 eV without RPBE)"}, "reaction_energy_eV": {"rev-vdW-DF2": 0.17, "r²SCAN+rVV10": 0.12, "optB88-vdW": 0.19, "RPBE": 0.48, "range": "0.36 eV, 150% of their mean size (0.07 eV without RPBE)", "signs": "agree"}, "rates": {"about": "By transition-state theory, at kT/h over the highest in free energy of the top and the two sides, with no tunnelling, diffusion or count of equivalent paths. Where two fragments meet, a constant is per site, and is to be multiplied by both coverages. The adsorbate's atoms vibrate harmonically on a rigid slab, with imaginary modes and those under 50 cm⁻¹ raised to that, which understates the entropy of what is loosely bound.", "°C": [200, 300, 400], "forward": {"rev-vdW-DF2_zero_point_change_to_the_top_eV": 0.01, "rev-vdW-DF2_prefactor_over_the_top_at_300_°C_per_s": "3.9e+11", "log10_rate_constant_per_s": {"rev-vdW-DF2": [3.3, 4.7, 5.7], "r²SCAN+rVV10": [3.6, 5.0, 5.9], "optB88-vdW": [3.4, 4.8, 5.8], "RPBE": [0.8, 2.7, 4.0], "range": [2.8, 2.3, 1.9], "range_without_RPBE": [0.3, 0.3, 0.2]}}, "backward": {"rev-vdW-DF2_zero_point_change_to_the_top_eV": -0.01, "rev-vdW-DF2_prefactor_over_the_top_at_300_°C_per_s": "4.8e+12", "log10_rate_constant_per_s": {"rev-vdW-DF2": [6.4, 7.5, 8.3], "r²SCAN+rVV10": [6.1, 7.3, 8.1], "optB88-vdW": [6.7, 7.7, 8.5], "RPBE": [7.2, 8.2, 8.9], "range": [1.1, 0.9, 0.8], "range_without_RPBE": [0.6, 0.4, 0.4]}}}, "in_rev-vdW-DF2": {"apart": {"Ru(OH)*": "Ru to 4 Ru", "Ru*": "Ru to 4 Ru", "OH*": "O to 3 Ru"}, "along_the_path": {"before": {"eV_against_the_top_on_the_structures_mesh": -0.23, "parting_Ru1–O2_Å": 2.07, "bonded": "Ru to 4 Ru; O to 1 Ru"}, "top": {"eV_against_the_top_on_the_structures_mesh": 0.0, "parting_Ru1–O2_Å": 2.35, "bonded": "Ru to 4 Ru; O to 1 Ru"}, "after": {"eV_against_the_top_on_the_structures_mesh": -0.13, "parting_Ru1–O2_Å": 2.97, "bonded": "Ru to 4 Ru; O to 2 Ru"}}, "at_the_top": {"bonds_to_the_slab_Å": {"Ru1–Ru(s)": [2.42, 2.47, 2.53, 2.54], "O2–Ru(s)": [2.07]}, "own_bonds_Å": {"Ru1–O2": 2.35, "O2–H3": 0.98}, "bader_charge_e": -0.39, "bader_charges_e": {"Ru1": 0.12, "O2": -1.05, "H3": 0.54}, "work_function_eV": {"clean": 5.2, "with_it": 4.65}, "d_band_centre_of_the_bonded_atoms_when_clean_eV": -1.38, "largest_move_of_a_slab_atom_Å": 0.15, "wavenumbers_cm-1": "129i 95 134 153 202 427 601 675 3544", "structure_Å": "Ru1 0.00 0.00 1.48; O2 -2.18 0.80 1.85; H3 -2.47 1.52 2.44; Ru(s) 1.26 1.39 -0.23; Ru(s) 1.32 -1.32 -0.22; Ru(s) -1.36 1.52 0.08; Ru(s) -1.31 -1.44 0.04"}}, "run_times": ["a search for a fragment's poses with the learned potential PET-MAD (59 atoms): 102 s on 16 vCPUs (AMD EPYC).", "a search for a step's saddles with the learned potential PET-MAD (59 atoms): 781 s on 16 vCPUs (Intel Xeon).", "rev-vdW-DF2 search for a saddle and its ends in our DFT code, with the learned potential PET-MAD choosing the steps, 2 runs (59 atoms): 245 to 765 s each on 16 vCPUs (AMD EPYC).", "rev-vdW-DF2 relaxation of a slab in our DFT code (56 atoms): 27 s on 16 vCPUs (AMD EPYC).", "rev-vdW-DF2 single point on a slab in our DFT code, with a search for lower electronic states, 3 runs (56 to 59 atoms): 19 to 752 s each on 16 vCPUs (AMD EPYC, Intel Xeon).", "r²SCAN+rVV10 single point on a slab in our DFT code, with a search for lower electronic states, 2 runs (56 to 59 atoms): 134 to 170 s each on 16 vCPUs (AMD EPYC).", "optB88-vdW single point on a slab in our DFT code, with a search for lower electronic states, 2 runs (56 to 59 atoms): 29 to 45 s each on 16 vCPUs (AMD EPYC).", "RPBE single point on a slab in our DFT code, with a search for lower electronic states, 2 runs (56 to 59 atoms): 65 to 82 s each on 16 vCPUs (Intel Xeon).", "searches for saddles and their ends with a learned potential, and not DFT (59 atoms): 25 s on one shared H100.", "rev-vdW-DF2 force constants of an adsorbate by finite differences in our DFT code (59 atoms): 291 s on 16 vCPUs (Intel Xeon)."]}